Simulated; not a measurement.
{"material": "amorphous Zr₀.₈Dy₀.₂O₁.₉ on InGaAs₂", "family": "amorphous insulators on silicon, germanium and other cubic channels", "design": {"channel": "InGaAs2", "host": "Zr", "guest": "Dy", "share": 0.2, "nitrogen": 0}, "what": "one cell of amorphous Zr₀.₈Dy₀.₂O₁.₉", "formula": "Dy6Zr24O57", "method": "Quenched from the melt with the learned potential PET-MAD, which also gave the vibrations, and relaxed with its cell in r²SCAN (our DFT code). The gap with vibrations is from one snapshot, so its difference from the gap at rest is noisy. A gap is at Γ. It passes over one filled level for every 20 anions, and up to as many empty ones that are spread over fewer than ten atoms. The optical permittivity is from r²SCAN in VASP.", "check_against_measurements": {"summary": "This method failed its check, against internal photoemission from one group on 12 channels and photoemission from seven groups on silicon. Between channels, a change in the insulator's conduction edge over the channel's valence edge was 0.68 eV off (root mean square), where 0.5 was allowed and predicting no change gives 0.70. A change of insulator was 0.69 eV off for electrons, against 0.64, and 0.87 for holes, against 0.92. Without silica, both were about twice as far off as predicting no change. Against internal photoemission, the conduction edges of insulators other than silica lay 0.5 eV too low on silicon, on average, and 0.5 eV too high on germanium. Barriers for holes were 0.7 eV too high on average, and Al₂O₃'s and HfO₂'s on silicon 0.9 to 2.3 eV too high. Nine of the alloy channels weren't compared, SiGe among them. The channel's gap, which the barrier for electrons subtracts, is unchecked, as are the density, the permittivity and the bonds.", "properties": {}}, "known_limit": "Where our DFT code holds a lanthanide's 4f shell in the core, it uses pslibrary's PAW files with an added f projector. That projector was set by agreement with VASP, so a repeat in VASP isn't wholly independent.", "caveats": ["The learned potential treated Dy as Y. DFT has Dy with its 4f shell in the core, so the edges leave out any 4f levels.", "By our own rule, a cell is partly crystallised if its cations' strongest Bragg peak is over half a perfect crystal's. Glassy ones have 0.15 to 0.4 of it, and some lie between.", "The hybrid's gaps of these glasses can miss those of real films by about 2 eV either way. Silica's is 9.9 eV against a measured 8.9 (Afanas'ev and Stesmans, 2000)."], "quench_ps": 13.8, "partly_crystallised": false, "density_g_cm3": 6.141, "optical_permittivity_zz": 4.597, "gap_ev": {"r2scan": 4.038, "hse06": 5.109, "dielectric_dependent_pbe0": 5.568, "dielectric_dependent_pbe0_with_vibrations": 5.207}, "cations": {"Dy": {"anions_around": 7.333, "median_bond_angstrom": 2.323}, "Zr": {"anions_around": 6.833, "median_bond_angstrom": 2.132}}, "largest_force_left_ev_angstrom": 0.039, "structure_from_learned_potential": {"lattice_angstrom": [[10.395, 0.0, 0.0], [0.0, 10.395, 0.0], [0.0, 0.0, 10.395]], "sites_fractional": [["Zr", 0.3446, 0.7437, 0.6961], ["O", 0.1487, 0.4789, 0.0639], ["Zr", 0.561, 0.1936, 0.2559], ["Zr", 0.4837, 0.2315, 0.9443], ["O", 0.6419, 0.5312, 0.5367], ["Dy", 0.2466, 0.009, 0.8412], ["Zr", 0.7843, 0.4199, 0.4528], ["O", 0.6024, 0.7883, 0.1034], ["O", 0.5194, 0.0461, 0.5384], ["Dy", 0.8952, 0.9025, 0.9081], ["Zr", 0.8872, 0.1786, 0.7177], ["O", 0.7027, 0.5986, 0.772], ["Zr", 0.0252, 0.8475, 0.2471], ["O", 0.3837, 0.1709, 0.3538], ["O", 0.0669, 0.8388, 0.0486], ["O", 0.4192, 0.3226, 0.567], ["O", 0.3639, 0.5609, 0.3175], ["O", 0.8608, 0.4945, 0.285], ["O", 0.7736, 0.3091, 0.6169], ["Zr", 0.5953, 0.7143, 0.9005], ["O", 0.2134, 0.3944, 0.7038], ["Dy", 0.2381, 0.1483, 0.167], ["O", 0.8322, 0.4298, 0.0284], ["O", 0.4242, 0.6154, 0.8269], ["O", 0.8628, 0.1269, 0.9014], ["Zr", 0.5228, 0.6285, 0.421], ["Zr", 0.0492, 0.439, 0.2585], ["O", 0.8532, 0.9827, 0.1046], ["O", 0.1045, 0.6494, 0.2526], ["O", 0.6302, 0.2939, 0.4131], ["O", 0.9067, 0.9305, 0.3856], ["Zr", 0.7436, 0.7051, 0.6086], ["O", 0.196, 0.113, 0.5006], ["O", 0.7001, 0.0962, 0.7071], ["Zr", 0.1608, 0.6842, 0.9964], ["Zr", 0.9485, 0.1343, 0.3597], ["O", 0.9787, 0.2676, 0.1765], ["Zr", 0.5907, 0.2265, 0.6], ["O", 0.2009, 0.3191, 0.2867], ["O", 0.6405, 0.2021, 0.0606], ["O", 0.5451, 0.0031, 0.2406], ["O", 0.4337, 0.2965, 0.1364], ["O", 0.8847, 0.8101, 0.6784], ["O", 0.6926, 0.8834, 0.8531], ["O", 0.1494, 0.8476, 0.4088], ["Zr", 0.4136, 0.4464, 0.7276], ["Dy", 0.4255, 0.5121, 0.1234], ["O", 0.5538, 0.7773, 0.6669], ["Zr", 0.756, 0.5916, 0.1423], ["O", 0.1442, 0.4834, 0.4583], ["O", 0.8569, 0.7423, 0.2167], ["O", 0.333, 0.7113, 0.0805], ["O", 0.3815, 0.0659, 0.024], ["O", 0.1559, 0.693, 0.6083], ["O", 0.3081, 0.9468, 0.2411], ["O", 0.3516, 0.3824, 0.9124], ["Zr", 0.1477, 0.3655, 0.9014], ["O", 0.1665, 0.1892, 0.9579], ["O", 0.9628, 0.3226, 0.4255], ["Dy", 0.7268, 0.9012, 0.2682], ["O", 0.9733, 0.3541, 0.7819], ["O", 0.2109, 0.7867, 0.8419], ["O", 0.0443, 0.015, 0.7726], ["Zr", 0.4334, 0.8911, 0.1043], ["O", 0.5629, 0.332, 0.7815], ["O", 0.4476, 0.8648, 0.8831], ["O", 0.6055, 0.5426, 0.2641], ["O", 0.9401, 0.1001, 0.5542], ["Zr", 0.5565, 0.965, 0.7335], ["Zr", 0.8349, 0.1755, 0.0808], ["O", 0.7682, 0.1387, 0.2793], ["O", 0.0535, 0.5719, 0.8438], ["Zr", 0.2283, 0.6655, 0.4107], ["Zr", 0.2557, 0.2896, 0.468], ["Zr", 0.3479, 0.9846, 0.4395], ["O", 0.5998, 0.5519, 0.0128], ["Dy", 0.0407, 0.9139, 0.584], ["O", 0.4377, 0.1166, 0.7889], ["O", 0.3935, 0.786, 0.4421], ["O", 0.0746, 0.0444, 0.2446], ["O", 0.8888, 0.5545, 0.5803], ["Zr", 0.8526, 0.5168, 0.8653], ["O", 0.3089, 0.9303, 0.6455], ["O", 0.3796, 0.582, 0.5787], ["O", 0.8305, 0.6816, 0.9672], ["Zr", 0.0696, 0.5233, 0.6403], ["O", 0.6722, 0.7618, 0.4315]]}, "structure_after_r2scan": {"lattice_angstrom": [[10.193, -0.202, -0.339], [-0.202, 10.721, -0.03], [-0.339, -0.03, 10.102]], "sites_fractional": [["Zr", 0.3228, 0.7413, 0.69], ["O", 0.1687, 0.4744, 0.0563], ["Zr", 0.5595, 0.1757, 0.2586], ["Zr", 0.4875, 0.2315, 0.9417], ["O", 0.608, 0.5294, 0.584], ["Dy", 0.2482, 0.0073, 0.8396], ["Zr", 0.7441, 0.4392, 0.4763], ["O", 0.5958, 0.8062, 0.1101], ["O", 0.5175, 0.0381, 0.5405], ["Dy", 0.915, 0.9041, 0.8887], ["Zr", 0.8917, 0.1767, 0.724], ["O", 0.7088, 0.6033, 0.8233], ["Zr", 0.03, 0.8737, 0.2171], ["O", 0.3734, 0.1612, 0.3483], ["O", 0.1009, 0.8832, 0.0236], ["O", 0.4142, 0.3164, 0.5654], ["O", 0.3659, 0.571, 0.3063], ["O", 0.8742, 0.4903, 0.337], ["O", 0.7689, 0.3014, 0.6171], ["Zr", 0.575, 0.7151, 0.9271], ["O", 0.2198, 0.3963, 0.6789], ["Dy", 0.2358, 0.1486, 0.1562], ["O", 0.8821, 0.4836, 0.0657], ["O", 0.4193, 0.6197, 0.8218], ["O", 0.8884, 0.1191, 0.9149], ["Zr", 0.5121, 0.6415, 0.44], ["Zr", 0.0396, 0.4385, 0.225], ["O", 0.8454, 0.9456, 0.0992], ["O", 0.1073, 0.679, 0.202], ["O", 0.621, 0.2853, 0.4137], ["O", 0.9282, 0.9392, 0.3742], ["Zr", 0.7336, 0.7163, 0.6543], ["O", 0.1652, 0.1035, 0.4697], ["O", 0.6973, 0.0938, 0.7327], ["Zr", 0.146, 0.6933, 0.9827], ["Zr", 0.9559, 0.1442, 0.3858], ["O", 0.9295, 0.281, 0.2152], ["Zr", 0.5821, 0.215, 0.6103], ["O", 0.1864, 0.3157, 0.2735], ["O", 0.6483, 0.1874, 0.0621], ["O", 0.5243, 0.9854, 0.2681], ["O", 0.4405, 0.293, 0.1355], ["O", 0.8969, 0.8127, 0.6791], ["O", 0.6981, 0.8454, 0.8281], ["O", 0.1518, 0.8534, 0.3959], ["Zr", 0.4372, 0.456, 0.712], ["Dy", 0.4037, 0.4996, 0.1168], ["O", 0.5305, 0.7768, 0.6457], ["Zr", 0.7625, 0.5817, 0.1883], ["O", 0.1307, 0.5008, 0.4122], ["O", 0.8555, 0.7392, 0.2229], ["O", 0.3411, 0.7099, 0.0627], ["O", 0.3913, 0.0644, 0.0287], ["O", 0.1395, 0.6865, 0.5783], ["O", 0.2693, 0.9509, 0.221], ["O", 0.3752, 0.393, 0.9015], ["Zr", 0.1687, 0.3717, 0.8802], ["O", 0.1931, 0.1992, 0.9402], ["O", 0.0266, 0.3046, 0.506], ["Dy", 0.7252, 0.8931, 0.2877], ["O", 0.9712, 0.3497, 0.8069], ["O", 0.1962, 0.7948, 0.8234], ["O", 0.0482, 0.0297, 0.7572], ["Zr", 0.4177, 0.8907, 0.1086], ["O", 0.5731, 0.3294, 0.7839], ["O", 0.4458, 0.8698, 0.8803], ["O", 0.6251, 0.5294, 0.3219], ["O", 0.8952, 0.0798, 0.5563], ["Zr", 0.5505, 0.9581, 0.7301], ["Zr", 0.844, 0.1344, 0.0987], ["O", 0.7606, 0.1087, 0.2907], ["O", 0.092, 0.5578, 0.8181], ["Zr", 0.2183, 0.6754, 0.3799], ["Zr", 0.2317, 0.2853, 0.4678], ["Zr", 0.3385, 0.9789, 0.4234], ["O", 0.5987, 0.5641, 0.0529], ["Dy", 0.0413, 0.913, 0.57], ["O", 0.4395, 0.1138, 0.781], ["O", 0.3933, 0.7929, 0.4061], ["O", 0.0366, 0.0775, 0.2068], ["O", 0.8721, 0.5472, 0.6267], ["Zr", 0.886, 0.5282, 0.8682], ["O", 0.2988, 0.9252, 0.6313], ["O", 0.361, 0.5882, 0.5658], ["O", 0.9407, 0.6959, 0.9407], ["Zr", 0.0647, 0.5071, 0.6039], ["O", 0.6885, 0.7508, 0.454]]}, "run_times": ["r²SCAN and HSE06 on the channel's crystal in our DFT code (8 atoms): 279 s on 16 vCPUs (AMD EPYC).", "melt, quench and vibrations of the glass with PET-MAD, 6 runs (87 atoms): 857 to 2,019 s each on 4 vCPUs (AMD EPYC, Intel Xeon).", "r²SCAN relaxation of the glass in our DFT code, 6 runs (87 atoms): 115 to 360 s each on 16 vCPUs (AMD EPYC, Intel Xeon).", "levels of the glass in our DFT code, once with HSE06 and twice with dielectric-dependent PBE0, 6 runs (87 atoms): 137 to 393 s each on 16 vCPUs (AMD EPYC, Intel Xeon).", "melt and quench of the insulator on the channel with PET-MAD, 10 runs (245 atoms): 745 to 2,674 s each on 16 vCPUs (AMD EPYC, Intel Xeon).", "r²SCAN relaxation of the stack in our DFT code, 10 runs (245 atoms): 249 to 800 s each on 16 vCPUs (AMD EPYC, Intel Xeon)."]}